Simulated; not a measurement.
{"formula": "ThNi2Zn", "space_group": "R-3m", "property": "plasma frequency and Fermi velocity", "method": {"name": "r²SCAN", "program": "The DFT code and BoltzTraP2 26.3.1", "known_error": "In our tests on 28 metals, its plasma frequencies missed the measured ones by 13% in the median and were mostly too high, most of all in the magnets Fe and FeSn, at 1.7 and 2.6 times the measured."}, "notes": ["BoltzTraP2 interpolated the bands from 299 irreducible k-points. The sums over the Fermi surface are at 300 K, without spin–orbit coupling. The plasma frequency is Drude's, unscreened. All electrons are taken to have one mean free path λ, which isn't calculated. Correlations that make electrons heavier are left out."], "structure": {"cell": {"a": 4.173, "c": 13.569}, "sites": [["Th", "3a", 0, 0, 0], ["Ni", "6c", 0, 0, 0.2055], ["Zn", "3b", 0, 0, 0.5]], "relaxed_in": "r²SCAN", "starting_structure": "a calculated one from the Open Quantum Materials Database"}, "values": {"plasma_frequency_eV": 4.49, "rms_fermi_velocity_1e5_m_per_s": 5.27, "resistivity_times_mean_free_path_1e-16_ohm_m2": 14.0, "lowest_plasma_frequency_eV": 3.65, "highest_plasma_frequency_eV": 4.86, "resistivity_times_mean_free_path_along_best_axis_1e-16_ohm_m2": 12.0, "resistivity_times_mean_free_path_along_worst_axis_1e-16_ohm_m2": 20.9}, "ground_state": {"method": "r²SCAN", "program": "dft", "energy_above_hull_meV_per_atom": 0, "magnetic_order": "none"}, "notes_on_the_results": {"notes": ["The plasma frequency is 4.86 eV in the ab plane and 3.65 along c, with a root mean square of 4.49. On their own k-mesh, these sums have 0.48 states per eV and atom at the Fermi level.", "The resistivity times λ is 12.0 × 10⁻¹⁶ Ω m² in the ab plane and 20.9 along c, with a harmonic mean of 14.0."]}, "run_times": {"this_property": ["r²SCAN single point with band energies, 3 runs (4 atoms, 675 k-points): from 21 s (bands at 146 k-points) to 27 s (bands at 299 k-points) on 4 vCPUs (Intel Xeon), summing to 74 s.", "BoltzTraP2, band interpolation and Boltzmann transport, 2 runs (4 atoms): 9 s (2 bands, 146 irreducible k-points) and 9 s (3 bands, 299 irreducible k-points) on 4 vCPUs (Intel Xeon).", "Together these used 6.1 vCPU-minutes."]}}